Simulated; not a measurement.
{"formula": "Rb4MnS4", "space_group": "P4_2/nmc", "property": "plasma frequency and Fermi velocity", "method": {"name": "r²SCAN+rVV10", "program": "The DFT code and BoltzTraP2 26.3.1", "known_error": "In our tests on 28 metals, its plasma frequencies missed the measured ones by 13% in the median and were mostly too high, most of all in the magnets Fe and FeSn, at 1.7 and 2.6 times the measured."}, "notes": ["BoltzTraP2 interpolated the bands from 176 irreducible k-points. The sums over the Fermi surface are at 300 K, without spin–orbit coupling, averaged over magnetic domains. The plasma frequency is Drude's, unscreened. All electrons are taken to have one mean free path λ, which isn't calculated. Correlations that make electrons heavier are left out.", "These are the figures of the magnetic order that is given, and can change much with that order.", "The remaining notes are on the crystal's structure and ground state.", "r²SCAN+rVV10 can give a metal moments that are too large, or that the real one lacks, and can choose the wrong order."], "caution": "Some of these results are doubtful; see the notes after them.", "structure": {"origin_choice": 2, "cell": {"a": 9.121, "c": 6.796}, "sites": [["Rb", "8g", 0.25, 0.027, 0.598], ["Mn", "2a", 0.75, 0.25, 0.75], ["S", "8g", 0.25, 0.544, 0.0818]], "relaxed_in": "r²SCAN+rVV10", "starting_structure": "a calculated one from the Alexandria database"}, "values": {"plasma_frequency_eV": 0.26, "rms_fermi_velocity_1e5_m_per_s": 0.96, "resistivity_times_mean_free_path_1e-16_ohm_m2": 754, "lowest_plasma_frequency_eV": 0.13, "highest_plasma_frequency_eV": 0.3, "resistivity_times_mean_free_path_along_best_axis_1e-16_ohm_m2": 565, "resistivity_times_mean_free_path_along_worst_axis_1e-16_ohm_m2": null, "spin_polarisation_of_current_percent": 100}, "ground_state": {"method": "r²SCAN+rVV10", "program": "dft", "energy_above_hull_meV_per_atom": 54, "magnetic_order": "ferromagnetic", "kind_of_order_is_decided_in_this_method": false}, "notes_on_the_results": {"notes": ["The plasma frequency is 0.30 eV in the ab plane and 0.13 along c, with a root mean square of 0.26.", "The resistivity times λ is 565 × 10⁻¹⁶ Ω m² in the ab plane and 2300 along c, with a harmonic mean of 754. A product of over 999 isn't given as a value, since it is only rough, and the k-mesh's noise can make it far too low.", "The mean plasma frequency is 0.26 eV for the majority spin and 0.00 eV for the minority spin, which add in squares. In these sums the two spins have 0.09 and 0.00 states per eV and atom. With one relaxation time, the current's spin polarisation is 100%, in favour of the majority spin.", "A plasma frequency under 0.2 eV may be mostly the k-mesh's noise.", "In this method it has few carriers, whose number rests on a slight overlap of the bands, so these figures are only rough.", "The remaining notes are on the crystal's structure and ground state.", "The magnetic order is undecided, since the lowest states are too close to rank with confidence.", "A distortion to a lower symmetry strains the crystal by up to 2.2% and shifts atoms by up to 0.08 Å, which is averaged out in the structure that is given.", "The ground state's bands, in r²SCAN+rVV10, touch or overlap only slightly, and that functional can close a real gap."]}, "run_times": {"this_property": ["r²SCAN+rVV10 single point with band energies, 5 runs (18 atoms, 160 k-points, spin-polarised): from 63 s (bands at 36 k-points) to 2.0 min (bands at 176 k-points) on 16 vCPUs (Intel Xeon), summing to 8.0 min.", "BoltzTraP2, band interpolation and Boltzmann transport, 3 runs (18 atoms, 6 bands): from 3 s (72 irreducible k-points) to 4 s (176 irreducible k-points) on 4 vCPUs (AMD EPYC), summing to 11 s.", "Together these used 2.2 vCPU-hours."]}}